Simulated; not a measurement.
{"formula": "Ba2Hf7O16", "space_group": "R-3", "property": "dielectric response", "method": {"name": "r²SCAN perturbation theory, at 0 K", "program": "dft", "known_error": "In our tests against measurements, in r²SCAN, electronic permittivities under 5, in transition metals' compounds, were typically 10% off (4 crystals), and static ones under 20 were 4% off (85, mostly measured at room temperature)."}, "notes": ["The indices and the reflectance, at normal incidence, hold well below the gap and above the vibrations, and the polarisability is by Clausius and Mossotti's relation. A single permittivity is a mean over directions, and the single index and the reflectance follow from the mean electronic permittivity. The principal indices are listed lowest first, and the birefringence is their spread.", "Tensors have x along a and y in the plane of a and b, and a Born tensor is that of the atom at its site's listed position, with a row for each direction of the field. An element's sites are numbered in the structure's order.", "The listed frequencies are harmonic, at Γ and transverse, with each degenerate set given once. Stability away from Γ wasn't calculated.", "The values leave out spin–orbit coupling.", "The remaining notes are on the crystal's structure and ground state.", "The gap in r²SCAN is typically 20 to 30% too narrow, by our tests."], "values": {"static_permittivity": 19.6, "electronic_permittivity": 4.36, "ionic_permittivity": 15.2, "refractive_index": 2.09, "principal_refractive_indices": [2.073, 2.073, 2.116], "birefringence": 0.043, "reflectance_below_the_gap": 0.124, "electronic_polarisability_Å3_per_formula_unit": 40.8, "static_permittivity_tensor": [[19.4, 0, 0], [0, 19.4, 0], [0, 0, 19.8]], "electronic_permittivity_tensor": [[4.3, 0, 0], [0, 4.3, 0], [0, 0, 4.48]], "born_charges_e": [{"site": "Ba", "mean": 2.77, "tensor": [[2.6, 0, 0], [0, 2.6, 0], [0, 0, 3.09]]}, {"site": "Hf1", "mean": 5.73, "tensor": [[5.47, -0.02, 0], [0.02, 5.47, 0], [0, 0, 6.24]]}, {"site": "Hf2", "mean": 5.12, "tensor": [[5.31, 0.63, 0.21], [0.63, 4.83, -0.28], [0.12, -0.26, 5.22]]}, {"site": "O1", "mean": -2.69, "tensor": [[-3.15, 0.14, 0], [-0.14, -3.15, 0], [0, 0, -1.76]]}, {"site": "O2", "mean": -2.55, "tensor": [[-2.93, -0.15, 0], [0.15, -2.93, 0], [0, 0, -1.79]]}, {"site": "O3", "mean": -2.71, "tensor": [[-1.97, 0.38, -0.54], [0.38, -2.48, 0.92], [-0.56, 0.92, -3.7]]}, {"site": "O4", "mean": -2.54, "tensor": [[-2.91, -0.34, 0.16], [-0.34, -2.3, -0.05], [0, 0, -2.41]]}], "infrared_active_frequencies_cm-1": [88, 90, 120, 143, 159, 191, 195, 201, 251, 258, 295, 302, 326, 334, 362, 398, 430, 444, 460, 515, 532, 580, 633, 701], "permittivity_that_each_adds": [0.09, 0.44, 0.08, 0.01, 0.17, 0.67, 1.26, 0.13, 0.01, 3.26, 3.95, 0.62, 2.64, 0.33, 0.56, 0.2, 0.04, 0.12, 0.29, 0.01, 0.1, 0.16, 0.06, 0.01], "other_optical_frequencies_cm-1": [95, 111, 120, 125, 149, 178, 181, 212, 227, 260, 303, 304, 365, 377, 386, 387, 472, 482, 492, 556, 588, 591, 723, 772], "highest_polar_longitudinal_frequency_cm-1": 709}, "structure": {"cell": {"a": 6.437, "c": 27.028}, "sites": [["Ba", "6c", 0, 0, 0.3339], ["Hf", "3a", 0, 0, 0], ["Hf", "18f", 0.0028, 0.3672, 0.8835], ["O", "6c", 0, 0, 0.2337], ["O", "6c", 0, 0, 0.4328], ["O", "18f", 0.0053, 0.2677, 0.9549], ["O", "18f", 0.0126, 0.285, 0.1373]], "relaxed_in": "r²SCAN", "starting_structure": "a calculated one from the Materials Project"}, "ground_state": {"method": "r²SCAN", "program": "dft", "energy_above_hull_meV_per_atom": 46, "magnetic_order": "none"}, "notes_on_the_results": {"notes": ["Of the 15.2 that the ions add to the mean permittivity, 3.95 comes from the vibration at 295 cm⁻¹ (kinetic energy 86% O and 13% Hf), 3.26 from that at 258 cm⁻¹ (75% O and 25% Hf) and 2.64 from that at 326 cm⁻¹ (86% O and 14% Hf). The lowest vibration that adds 0.1 or more is at 90 cm⁻¹ (80% Hf and 13% Ba), and adds 0.44. The polar vibrations' mean frequency, weighted by what each adds and taken over inverse squares, is 241 cm⁻¹.", "The lowest optical vibration's kinetic energy is 55% Ba and 39% Hf, and the highest one's 98% O.", "The structure's symmetry forbids piezoelectricity."]}, "run_times": {"this_property": ["r²SCAN DFPT Γ-point phonons, permittivity and Born charges with their ground state (25 atoms, 32 k-points, further k-points of its own for the field's response): 2.9 min on 4 vCPUs (AMD EPYC)."]}}